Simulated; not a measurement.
{"formula": "SrCaZnSbAs", "space_group": "Cmc2_1", "property": "effective masses", "method": {"name": "r²SCAN+rVV10 without spin–orbit coupling or phonons, as the bare bands' conductivity masses, averaged over each edge's carriers at 300 K", "program": "The DFT code and BoltzTraP2 26.3.1", "known_error": "In our tests against HSE06 with spin–orbit coupling, r²SCAN's mean masses were 8% off for the electrons of 12 semiconductors and 13% off for the holes of nine, which were mostly too light."}, "notes": ["A carrier's mass is the harmonic mean over directions.", "The distance to the next band is the least at one k-point, among the states within 0.1 eV of the edge.", "Spin–orbit coupling on its heavy atoms can change the masses markedly.", "The remaining notes are on the crystal's structure and ground state.", "Without spin–orbit coupling, a narrow gap in r²SCAN+rVV10 of a compound of Sb, Te, Hg or Tl can be too wide as well as too narrow.", "With spin–orbit coupling a gap in r²SCAN+rVV10 is usually too narrow, so it needn't be nearer the real one than the gap without."], "values": {"electron_mass_mₑ": 0.19, "electron_masses_by_direction_mₑ": {"along b": 0.16, "along a": 0.19, "along c": 0.21}, "electron_density_of_states_mass_mₑ": 0.17, "effective_density_of_conduction_states_at_300_K_per_cm3": 1.7e+18, "conduction_bottom_at": "Γ", "distance_to_the_next_conduction_band_eV": 0.47, "hole_mass_mₑ": 0.54, "hole_masses_by_direction_mₑ": {"along a": 0.27, "along b": 0.9, "along c": 1.4}, "hole_density_of_states_mass_mₑ": 0.9, "effective_density_of_valence_states_at_300_K_per_cm3": 2.1e+19, "valence_top_at": "Γ", "distance_to_the_next_valence_band_eV": 0.01}, "structure": {"cell": {"a": 4.376, "b": 16.015, "c": 7.867}, "sites": [["Sr", "4a", 0, 0.0389, 0], ["Ca", "4a", 0, 0.2174, 0.3626], ["Zn", "4a", 0, 0.4057, 0.1552], ["Sb", "4a", 0, 0.4266, 0.7979], ["As", "4a", 0, 0.1714, 0.7247]], "relaxed_in": "r²SCAN+rVV10", "starting_structure": "a calculated one from the Open Quantum Materials Database"}, "ground_state": {"method": "r²SCAN+rVV10", "program": "dft", "energy_above_hull_meV_per_atom": 73, "magnetic_order": "none"}, "run_times": {"this_property": ["r²SCAN+rVV10 single point with band energies, 6 runs (10 atoms, 80 k-points): from 12 s (bands at 45 k-points) to 44 s (bands at 320 k-points) on 16 vCPUs (Intel Xeon), summing to 2.9 min.", "BoltzTraP2, band interpolation and Boltzmann transport (10 atoms, 6 bands, 640 irreducible k-points): 15 s on 4 vCPUs (AMD EPYC).", "Together these used 48 vCPU-minutes."]}}